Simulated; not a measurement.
{"formula": "Sn5Se4S", "space_group": "C2/m", "property": "phonon spectrum", "method": {"name": "harmonic phonons by finite displacements in r²SCAN+rVV10", "program": "Our DFT code for the forces and phonopy 4.13 for the interpolation, with our own scripts for the force constants and sums", "known_error": "In our tests of r²SCAN, 11 of 136 crystals with a measured structure had an imaginary mode, and in 7 crystals whose lowest mode was at 20i to 73i cm⁻¹, VASP's lay within 9 cm⁻¹ of it."}, "notes": ["The force constants are from frozen waves at 6 distinct wavevectors, on a superlattice that is at least 8 Å across.", "The electrons are smeared by 0.15 eV, which weakens any anomaly that comes from the Fermi surface.", "The zone's boundary is listed only where a wave doubles the cell.", "The dispersion's lines are in the reciprocal axes of the conventional cell, and run from Γ up to the wave that doubles the primitive cell. A point with * is interpolated, which is least sure for the lowest branches, and can make a real mode imaginary. On a superlattice under 10 Å across, a low mode with * can be off by half or more, as one was in our test of HfVGe.", "A negative frequency is an imaginary one.", "Wavevectors q are in the reciprocal axes of the conventional cell.", "The values leave out spin–orbit coupling.", "The remaining notes are on the crystal's structure and ground state.", "The ground state's two gaps alone don't show whether spin–orbit coupling has inverted the bands."], "caution": "Some of these results are doubtful; see the notes after them.", "structure": {"cell": {"a": 13.944, "b": 4.203, "c": 10.289, "beta": 119.44}, "sites": [["Sn", "2a", 0, 0, 0], ["Sn", "4i", 0.1976, 0, 0.7944], ["Sn", "4i", 0.4035, 0, 0.5957], ["Se", "4i", 0.1979, 0, 0.3031], ["Se", "4i", 0.3973, 0, 0.0976], ["S", "2c", 0, 0, 0.5]], "relaxed_in": "r²SCAN+rVV10", "starting_structure": "a calculated one from the Alexandria database"}, "values": {"has_imaginary_modes": null, "highest_frequency_cm-1": 195, "optical_frequencies_at_gamma_cm-1": null, "frequencies_at_zone_boundary_cm-1": null, "dispersion_cm-1": null, "density_of_states": null, "mean_frequency_cm-1": null, "zero_point_energy_meV_per_atom": null, "vibrational_entropy_J_per_K_mol_atoms": null, "isochoric_heat_capacity_J_per_K_mol_atoms": null}, "ground_state": {"method": "r²SCAN+rVV10", "program": "our DFT code", "energy_above_hull_meV_per_atom": 54, "magnetic_order": "none"}, "notes_on_the_results": {"notes": ["The imaginary modes weren't calculated again with more k-points, although too few can make one where the bands are steep.", "It isn't settled whether any mode is imaginary. The lowest calculated mode is 45i cm⁻¹ at Γ. It has 48% of its kinetic energy on Se, 38% on Sn and 14% on S. S moves furthest.", "This metal's bands cross so steeply that the k-mesh of its ground state shows a gap. In our test on such a metal, KMo₃Se₃, a strongly imaginary mode vanished with three times the k-points along its chains, so only the highest frequency counts as a value.", "The sums over the modes don't count as values, since they need every mode to be real, which is in doubt. With every imaginary mode, which is 0.5% of all, taken as a real one of the same size, the sums over the zone give a mean frequency of 91 cm⁻¹, a zero-point energy of 17.0 meV per atom, and at 298 K an entropy of 48.2 and a heat capacity of 24.5 J/(K·mol of atoms).", "It's calculated as a metal, without LO–TO splitting, so if the real crystal has a gap, the top of each band of modes may be too low.", "The remaining notes are on the crystal's structure and ground state.", "The ground state's bands, in r²SCAN+rVV10, touch or overlap only slightly, and that functional can close a real gap."]}, "run_times": {"this_property": ["Our DFT code, r²SCAN+rVV10 single point, 90 runs: from 12 s (10 atoms, 240 k-points) to 62 s (20 atoms, 120 k-points) on 16 vCPUs, summing to 58 min.", "phonopy, phonon spectrum and thermal properties from given force constants (10 atoms): 1 s on 4 vCPUs (Intel Xeon).", "phonopy, phonon density of states from given force constants (10 atoms): 1 s on 4 vCPUs (Intel Xeon).", "phonopy, phonon dispersion from given force constants (10 atoms): 1 s on 4 vCPUs (Intel Xeon).", "Together these used 15 vCPU-hours."]}}